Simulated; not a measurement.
{"formula": "Ba2IrBiN", "space_group": "P4/mmm", "property": "optical response and colour of a metal", "method": {"name": "r²SCAN+rVV10", "program": "dft", "known_error": "In our tests on 21 metals, its reflectance near 633 nm missed the measured one by 4 percentage points in the median, but by 19 to 28 in copper, TiN and AuAl₂, and in an earlier test by 38 in VN."}, "notes": ["The spectrum is that of independent particles, without local fields or spin–orbit coupling. The free electrons' damping isn't calculated, but taken as 0.1 eV. The transitions between bands are smeared by 0.1 eV, and their lifetimes, which would smooth peaks and dips, are left out.", "The lowest plasmon is taken as the first energy at which ε₁ rises through zero with an ε₂ under 2, or under 5 if that zero is sharp. The strongest peak of energy loss can lie far higher."], "caution": "Some of these results are doubtful; see the notes after them.", "values": {"unscreened_plasma_energy_of_free_electrons_eV": 4.13, "least_unscreened_plasma_energy_over_polarisations_eV": 1.44, "polarisation_of_plasmon_and_onset": "along c", "lowest_plasmon_eV": 7.79, "interband_onset_eV": null, "reflectance_percent": {"450 nm": 41, "550 nm": 44, "633 nm": 48, "650 nm": 49}, "permittivity_at_633_nm": {"ε1": 1.5, "ε2": 5.2}, "dip_in_reflectance": {"wavelength_nm": 520, "reflectance_percent": 33}, "interband_ε2": {"0.5 eV": 31, "0.75 eV": 17, "1 eV": 12, "1.25 eV": 9.3, "1.5 eV": 7.2, "2 eV": 4.8, "3 eV": 11, "5 eV": 6.4}, "colour_CIELAB": {"L*": 71, "a*": 8, "b*": 3, "C*": 9}, "sunlight_absorbed_by_an_opaque_piece_percent": 51, "daylight_through_a_10_nm_film_percent": 49, "width_of_hyperbolic_range_eV": 0.64, "absorption_of_a_small_sphere_in_water_um2_per_um3": {"400 to 700 nm": 20, "700 to 1350 nm": 4.9}, "mean_interband_ε2_from_800_to_2500_nm": 14}, "structure": {"cell": {"a": 6.117, "c": 3.716}, "sites": [["Ba", "2e", 0, 0.5, 0.5], ["Ir", "1a", 0, 0, 0], ["Bi", "1c", 0.5, 0.5, 0], ["N", "1b", 0, 0, 0.5]], "relaxed_in": "r²SCAN+rVV10", "starting_structure": "a calculated one from the Alexandria database"}, "ground_state": {"method": "r²SCAN+rVV10", "program": "dft", "energy_above_hull_meV_per_atom": 60, "magnetic_order": "none"}, "notes_on_the_results": {"notes": ["A reflectance is a flat surface's at normal incidence, and the colour is that of its mirror reflection in daylight. They and ε are means over polarisations. The film is free-standing, and the sunlight is AM1.5G. The sphere is far smaller than the wavelength, and a value for a range is a mean over photon energy. The dip is the lowest clear local minimum from 390 to 750 nm, and its place is only rough.", "The crystal is so anisotropic that the film is calculated from the whole tensor of ε, and not from its mean. The film's value is the daylight that passes through flat grains which are much wider than the wavelength, averaged over all their orientations, for unpolarised light that falls face on. A single crystal 10 nm thick would pass 40 to 57%, depending on its orientation. A film whose grains are far smaller than its thickness would pass 50%, by Bruggeman's effective medium. We haven't tested either model of the grains against a measured film, and grains of a size between them can give a value outside both.", "The free electrons' plasma energy is 4.13 eV (1.4 across c and 6.9 along c). The plasmon is given for light polarised along c, where the crystal conducts best. That polarisation's ε₁ first rises through zero at 3.92 eV, but with an ε₂ of 4.4 that is too damped to count as a plasmon. With such a loss a zero counts only if its width is under a fifth of its energy, and this one's width is more than that energy. The lowest zero that is sharp, or has little loss, is the plasmon at 7.79 eV. By axis, the lowest plasmons are: none under 8 eV (a zero at 0.30 eV is too damped) across c and 7.79 eV (a zero at 3.92 eV is too damped) along c.", "Up to 8 eV, the mean ε₂ of the transitions between bands has a local peak of 11 at 3.0 eV. For light polarised along c, the ε₂ of the transitions between bands is already over 1 at 0.3 eV, the lowest energy that is looked at, so no onset is given. A clear window, in which it stays under 1 just above the plasmon, is looked for only where the plasmon lies under 5 eV.", "At 633 nm, by axis, ε is 7.6 + 6.2i across c and −11 + 3.0i along c. Depending on the polarisation, it reflects 29% across c and 86% along c, a contrast of 57 points.", "Between 0.5 and 5 eV, a small sphere of it in water absorbs with its most prominent peak at 2.28 eV, where its cross-section for each volume is 38 μm² per μm³ and ε is −3.7 + 2.5i for the polarisation that absorbs most. By 5 eV that cross-section has risen further, to 62. The sphere's plasmon needs ε₁ near −3.5 and a small ε₂.", "From 1.67 eV to 2.31 eV the crystal is hyperbolic: ε₁ is negative for one polarisation and positive for another, and in both larger in size than ε₂. The loss matters least at 2.12 eV, where ε is 8.5 + 6.2i across c and −7.3 + 2.4i along c. Its lower end is set by the positive ε₁, and just beyond it ε is 6.8 + 6.9i across c. Its upper end is set by the negative ε₁, and just beyond it ε is −2.6 + 2.9i along c. The next widest such range is from 0.47 to 0.67 eV.", "Its free electrons move almost only along one direction. Such a metal often opens a gap by a Peierls distortion, which needs a larger cell or less symmetry than the relaxation allows."]}, "run_times": {"this_property": ["r²SCAN+rVV10 single point with independent-particle optics (5 atoms, 400 k-points, 200-point k-mesh for the optics, 84 bands, k·p interpolation between the k-points): 36 s on 4 vCPUs (AMD EPYC)."]}}